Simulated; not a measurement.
{"formula": "KZrVO5", "space_group": "C2/c", "property": "refractive index and optical absorption", "method": {"name": "r²SCAN by independent particles, moved to HSE06's gap, without excitons, local fields, phonons or spin–orbit coupling", "program": "dft", "known_error": "In our tests on 54 crystals with direct gaps over 1.2 eV, it missed the refractive index measured below the gap by 3% on average, while Abbe numbers were about a quarter too high, and absorption near the edge was often only half the measured."}, "notes": ["The onsets share the error of HSE06's gap. In our tests on 25 oxides of early transition metals to which it gave 2 to 4 eV, HSE06 missed the measured gap, mostly an edge of absorption, by 0.4 eV on average, and was usually too wide.", "Coordinates of k are in the reciprocal axes of the conventional cell.", "The remaining notes are on the crystal's structure and ground state.", "In a chromate or an alkali metal's vanadate, the gap in r²SCAN can be too wide, as four were by 15 to 23% in our tests."], "values": {"refractive_index_at_long_wavelengths": 1.96, "electronic_permittivity": 3.86, "refractive_index_at_589_nm": 2.02, "refractive_index_at_589_nm_by_polarisation": {"at 13° from a": 1.97, "along b": 2.02, "at 11° from c": 2.07}, "birefringence_at_long_wavelengths": 0.096, "birefringence_at_589_nm": 0.104, "abbe_number": 24, "onset_of_direct_absorption_at_1_per_μm_eV": 4.42, "onset_above_band_gap_eV": 0.42, "onset_of_direct_absorption_at_10_per_μm_eV": 4.75, "direct_absorption_at_589_nm_per_μm": 0, "efficiency_of_an_ideal_solar_cell_0.5_μm_thick_by_direct_absorption_percent": 0.0}, "structure": {"cell": {"a": 7.23, "b": 9.51, "c": 7.654, "beta": 114.67}, "sites": [["K", "4e", 0, 0.3297, 0.25], ["Zr", "4a", 0, 0, 0], ["V", "4e", 0, 0.6851, 0.25], ["O", "4e", 0, 0.062, 0.25], ["O", "8f", 0.0859, 0.2089, 0.6172], ["O", "8f", 0.1905, 0.4228, 0.8975]], "relaxed_in": "r²SCAN", "starting_structure": "a calculated one from the Alexandria database"}, "ground_state": {"method": "r²SCAN", "program": "dft", "energy_above_hull_meV_per_atom": 28, "magnetic_order": "none"}, "notes_on_the_results": {"notes": ["Every transition is moved up by 1.19 eV, which makes the least direct gap 4.00 eV, as in HSE06. That is also its band gap.", "The transition across r²SCAN's least direct gap, at the zone-boundary point k = (0, 1, 0), is weak: its Kane energy 2|p|²/m is 0.04 eV, as a mean over polarisations. The first transition at that point whose mean Kane energy is 1 eV or more lies 1.61 eV higher.", "Direct absorption that is under 1 per μm, but can still matter in a thick piece, begins at the least direct gap of 4.00 eV.", "Some polarisation reaches 1 per μm at 4.29 eV, and at 4.57 eV all of them do, a spread of 0.29 eV. The first polarisation lies at 10° from c and the last along b, 90° apart.", "Up to 11 eV, the mean ε₂, smoothed by 0.1 eV, has peaks of 4.6 at 5.7 eV and 5.2 at 7.9 eV."]}, "run_times": {"this_property": ["HSE06 single point with band energies (16 atoms, 45 k-points, bands at 6 k-points): 22 s on 16 vCPUs (Intel Xeon).", "r²SCAN single point with independent-particle optics (16 atoms, 84 k-points, 135 bands, k·p interpolation between the k-points): 52 s on 4 vCPUs (Intel Xeon).", "r²SCAN single point with independent-particle optics (16 atoms, 84 k-points, 1 k-point for the optics, 47 empty bands): 19 s on 4 vCPUs (Intel Xeon).", "Together these used 11 vCPU-minutes."]}}